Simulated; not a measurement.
{"series": "Permittivity and gap: perovskite CaTiO₃ with 4 Na for Ca in 8 formula units, made neutral, with its cations in a quasi-random order, stress-free", "what_changes": "what makes it neutral", "about": "These values are gathered from the members' own records, and the series may have further members that aren't given here. A pair of members is compared in the methods that have both. The methods disagree on it if two put it in opposite orders, each by more than any stated margin, and it's otherwise too close to tell if one is within that margin. Signs are counted likewise. A percentage is null where the mean size is within the margin. Agreement between methods doesn't show that they're right.", "quantities": [{"quantity": "1000 over the mean static permittivity", "methods_and_checks": ["DFT in VASP at 0 K, in small ordered cells, from structures that the learned potential PET-MAD proposed. Each functional has its own relaxations. A ferroelectric cell's permittivity is that of one frozen domain. So a dopant or strain that makes it more polar can lower it here, and yet raise it at room temperature, by bringing the Curie point nearer. No such permittivity has a check against measurements. Of the checks against measurements that bear on such cells, r²SCAN+rVV10 passed 2 and missed 3, as the members' records say. It missed the check of changes with doping and alloying. A doped cell is one arrangement in one shape of cell, either of which can decide the sign of a change. Undoped CaTiO₃'s permittivity in r²SCAN+rVV10 is about 290 to 590 along its axes, against a measured 170 at room temperature (quoted by Železný and others)."], "members": [{"member": "4 Nb for Ti", "note": "As the cell repeats, its added Na and Nb atoms form an endless network of sites under 4 Å apart. By formal charges, its ions' shifts give a polarisation in µC/cm² of 12 in r²SCAN+rVV10, 13.1 in PBEsol and 9.6 in the LDA. Its own record lists a doubt.", "r²SCAN+rVV10": 8.0, "PBEsol": 7.4, "LDA": 7.4}, {"member": "4 Ta for Ti", "note": "As the cell repeats, its added Na and Ta atoms form an endless network of sites under 4 Å apart. By formal charges, its ions' shifts give a polarisation in µC/cm² of 8.3 in r²SCAN+rVV10, 9.2 in PBEsol and 8.8 in the LDA. Its own record lists a doubt.", "PBEsol": 8.0}]}, {"quantity": "the permittivity between fields of ±1 MV/cm along the most polarisable axis", "methods_and_checks": ["DFT in VASP at 0 K, in small ordered cells, from structures that the learned potential PET-MAD proposed. Each functional has its own relaxations. Of the checks against measurements that bear on such cells, r²SCAN+rVV10 passed none and missed 1, as the members' records say. A doped cell is one arrangement in one shape of cell, either of which can decide the sign of a change."], "members": [{"member": "4 Nb for Ti", "note": "As the cell repeats, its added Na and Nb atoms form an endless network of sites under 4 Å apart. The field switches it in r²SCAN+rVV10 and PBEsol. Its own record lists a doubt.", "r²SCAN+rVV10": 180.0, "PBEsol": 182.0, "LDA": 146.0}, {"member": "4 Ta for Ti", "note": "As the cell repeats, its added Na and Ta atoms form an endless network of sites under 4 Å apart. Its own record lists a doubt."}]}, {"quantity": "the gap, in eV", "methods_and_checks": ["DFT in VASP at 0 K, in small ordered cells, from structures that the learned potential PET-MAD proposed. Each functional has its own relaxations, but for the hybrids and any G₀W₀, which are on the r²SCAN+rVV10 structures. Of the checks against measurements that bear on such cells, HSE06 passed 1 and missed none, as the members' records say. A doped cell is one arrangement in one shape of cell, either of which can decide the sign of a change."], "members": [{"member": "4 Nb for Ti", "note": "As the cell repeats, its added Na and Nb atoms form an endless network of sites under 4 Å apart. Its own record lists a doubt.", "r²SCAN+rVV10": 2.7, "PBEsol": 2.28, "LDA": 2.27, "HSE06": 3.74, "dielectric-dependent hybrid": 3.79}, {"member": "4 Ta for Ti", "note": "As the cell repeats, its added Na and Ta atoms form an endless network of sites under 4 Å apart. Its own record lists a doubt.", "r²SCAN+rVV10": 2.96, "PBEsol": 2.53, "LDA": 2.56, "HSE06": 4.09, "dielectric-dependent hybrid": 4.19}], "agreement": {"margin": 0.02, "all methods": {"on_each_member's_sign": {"agree": 2, "disagree": 0}, "on_each_pair's_order": {"agree": 1, "disagree": 0}}, "PBEsol against r²SCAN+rVV10": {"on_each_member's_sign": {"agree": 2, "disagree": 0}, "on_each_pair's_order": {"agree": 1, "disagree": 0}, "mean_difference": -0.425, "mean_absolute_difference_as_percent_of_the_mean_size": 15.0, "mean_absolute_difference_in_changes_between_members_as_percent_of_their_mean_size": 3.8}, "LDA against r²SCAN+rVV10": {"on_each_member's_sign": {"agree": 2, "disagree": 0}, "on_each_pair's_order": {"agree": 1, "disagree": 0}, "mean_difference": -0.415, "mean_absolute_difference_as_percent_of_the_mean_size": 14.7, "mean_absolute_difference_in_changes_between_members_as_percent_of_their_mean_size": 11.5}, "HSE06 against r²SCAN+rVV10": {"on_each_member's_sign": {"agree": 2, "disagree": 0}, "on_each_pair's_order": {"agree": 1, "disagree": 0}, "mean_difference": 1.08, "mean_absolute_difference_as_percent_of_the_mean_size": 38.3, "mean_absolute_difference_in_changes_between_members_as_percent_of_their_mean_size": 34.6}, "dielectric-dependent hybrid against r²SCAN+rVV10": {"on_each_member's_sign": {"agree": 2, "disagree": 0}, "on_each_pair's_order": {"agree": 1, "disagree": 0}, "mean_difference": 1.16, "mean_absolute_difference_as_percent_of_the_mean_size": 41.0, "mean_absolute_difference_in_changes_between_members_as_percent_of_their_mean_size": 53.8}}}]}